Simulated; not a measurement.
{"formula": "ZnCO3", "space_group": "Pnma", "property": "band gap under pressure", "method": {"name": "r²SCAN, from cells of slightly less and more volume with the shape and atoms relaxed, at 0 K", "program": "dft", "known_error": "In our tests of r²SCAN on nine mostly stiff crystals without moments, the gap's dE/d ln V was on average 1.0 eV from the measured one and its dE/dP 7 meV per GPa, though a soft crystal's error per GPa can be many times that."}, "notes": ["The remaining notes are on the crystal's structure and ground state.", "The gap in r²SCAN is typically 20 to 30% too narrow, by our tests."], "caution": "Some of these results are doubtful; see the notes after them.", "structure": {"cell": {"a": 5.877, "b": 7.531, "c": 4.361}, "sites": [["Zn", "4a", 0, 0, 0], ["C", "4c", 0.1334, 0.25, 0.4988], ["O", "4c", 0.0482, 0.25, 0.2294], ["O", "8d", 0.1818, 0.1021, 0.6326]], "relaxed_in": "r²SCAN", "starting_structure": "a calculated one from the Alexandria database"}, "values": {"gap_slope_with_pressure_meV_per_GPa": null, "gap_slope_with_log_volume_eV": null, "least_direct_gap_slope_with_log_volume_eV": null, "hydrostatic_bulk_modulus_GPa": 127}, "measured": ["Measured on ZnCO3 (R-3c): bulk modulus 124 GPa (compression equation of state).", "Measured on ZnCO3 (R-3c): bulk modulus 124 GPa."], "ground_state": {"method": "r²SCAN", "program": "dft", "energy_above_hull_meV_per_atom": 49, "band_gap_eV": 4.5, "magnetic_order": "none"}, "notes_on_the_results": {"notes": ["With 2% less and more volume (steps of 0.02 in ln V), and the shape and atoms relaxed, the pressure changes by +2.66 and −2.41 GPa, which is a bulk modulus of 127 GPa. Each 1% of volume changes a by 0.51%, b by 0.26% and c by 0.23%.", "The r²SCAN gap changes by +1 meV when squeezed and by −29 meV when stretched. Those make no single slope. The squeezed side alone gives a dE/d ln V of −0.05 eV and the stretched side −1.45, and neither counts as a result.", "The least direct gap changes by +12 meV when squeezed and by −21 meV when stretched. Those make no single slope. The squeezed side alone gives a dE/d ln V of −0.60 eV and the stretched side −1.04, and neither counts as a result.", "The remaining notes are on the crystal's structure and ground state.", "The crystal lies 49 meV per atom above another structure of this formula, a measured one (COD 9000099) in space group R-3c."]}, "run_times": {"this_property": ["r²SCAN relaxation in a fixed cell, 6 runs (20 atoms, 200 k-points): from 7 s to 17 s (both of those: 5 steps) on 16 vCPUs, summing to 65 s.", "r²SCAN single point with band energies (20 atoms, 48 k-points, bands at 45 k-points): 7 s on 4 vCPUs (AMD EPYC).", "r²SCAN single point with band energies, 2 runs (20 atoms): 4 s (48 k-points, bands at 56 k-points) and 4 s (54 k-points, bands at 55 k-points) on 16 vCPUs (AMD EPYC).", "Together these used 20 vCPU-minutes."]}}